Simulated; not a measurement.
{"formula": "PbVOBr4", "space_group": "C2", "property": "magnetic ground state among collinear orders", "method": {"name": "r²SCAN+U+rVV10 (U = 1 eV on V)", "program": "dft", "known_error": "On oxides and halides with a U in our tests, it told rightly whether a magnet has a net moment or is an antiferromagnet in 158 of 184, missed measured ordered moments by 0.3 μB on average, and gave an order to 10 of 11 that really have none. Its competing phases and elements may have used any of our builds. Put on one zero, their energies agreed within 0.13 meV per atom in nine of ten, but about one magnetic run in fifty ended in another state."}, "notes": ["The moments are spins alone, and a site's is that within a sphere whose radius is about 0.4 of its atom's shortest bond.", "The values with spin–orbit coupling rest on a further run, with no atom moved and the spins started along c. All the others leave it out.", "In our tests on five chlorides and bromides, the gap in r²SCAN with a U was up to 1.5 eV too narrow.", "A U can give moments to a compound with one d electron that really has none, as it does the metal SrVO₃, and VO₂, whose ions really pair."], "caution": "Some of these results are doubtful; see the notes after them.", "structure": {"cell": {"a": 13.168, "b": 3.8, "c": 7.246, "beta": 106.26}, "sites": [["Pb", "2a", 0, 0, 0], ["V", "2b", 0, 0.4353, 0.5], ["O", "2b", 0, 0.006, 0.5], ["Br", "4c", 0.1396, 0.5098, 0.8194], ["Br", "4c", 0.138, 0.5107, 0.3202]], "relaxed_in": "r²SCAN+U+rVV10 (U = 1 eV on V)", "starting_structure": "a calculated one from the Alexandria database"}, "values": {"magnetic_order": "antiferromagnetic", "kind_of_order_is_decided_in_this_method": true, "net_moment_μB_per_formula_unit": 0.0, "site_moments_μB": {"V": [0.74, -0.74], "O": [0.13, -0.13]}, "with_spin_orbit": {"sizes_of_spin_moments_μB": {"V": 0.74}}, "without_it_on_the_same_k_points": {"sizes_of_spin_moments_μB": {"V": 0.74}}, "list_of_orders": [{"order": "the ground state's order (spins opposed in none of the V–V pairs at 3.80 Å, none at 6.85 Å and all at 7.25 Å)", "energy_meV_per_magnetic_atom": -1.5}, {"order": "spins opposed in none of the V–V pairs at 3.80 Å, all at 6.85 Å and all at 7.25 Å", "energy_meV_per_magnetic_atom": -1.2}, {"order": "parallel spins", "energy_meV_per_magnetic_atom": 0}, {"order": "spins opposed in none of the V–V pairs at 3.80 Å, all at 6.85 Å and none at 7.25 Å", "energy_meV_per_magnetic_atom": 0.3}, {"order": "spins opposed in all of the V–V pairs at 3.80 Å, half at 6.85 Å and none at 7.25 Å", "energy_meV_per_magnetic_atom": 0.8}]}, "ground_state": {"method": "r²SCAN+U+rVV10", "program": "dft", "energy_above_hull_meV_per_atom": 20}, "notes_on_the_results": {"notes": ["By their coarse meshes of k-points, the list's energies can be several meV off.", "Spins are parallel out to 6.85 Å, and opposed in all of the V–V pairs at 7.25 Å and in none at 7.60 Å. The spins form alternating (001) layers, 7.0 Å apart. The pairs that O bridges at over 140° are V–O–V at 3.80 Å (180°), all parallel.", "This is the lowest state found from 11 collinear starts. The list's distances and energies, per V, are from rougher runs with fewer k-points, on the structure relaxed from parallel spins. With the full k-points, and relaxed only where that promised a gain, this state lies 1.5 meV per V below parallel spins. Relaxing this order promised next to no gain, so its structure is the one to which the parallel start relaxed. The list leaves out further states, from +1.0 up.", "The electrons with a U may settle in several states, and this is the lowest that a search found in this cell."]}}